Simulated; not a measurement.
{"formula": "Ga3AlO6", "space_group": "R-3", "property": "point defect", "of": {"defect": "Mg on Al's site"}, "method": {"name": "DD-RSH-CAM supercell at one k-point, with the atoms relaxed from where r²SCAN left them after a search in PBEsol, and corrected for its size, with r²SCAN's changes of energy in a larger supercell of 220 atoms", "program": "VASP 6.6.1, with our DFT code for the band gap and the permittivities, and pydefect 0.10.1 for the correction", "known_error": "Four deep acceptors' levels were 0.4 to 1.2 eV deeper than measured; those tests had no larger supercell and no relaxation in the hybrid."}, "notes": ["Charges from +1 to −1 were calculated, in a supercell of 80 atoms whose images lie 9.9 Å apart. There, at one mean-value k-point, away from Γ, VASP relaxed 16 defect structures with PBEsol, and then, with r²SCAN, the best at each charge that the defect held. A relaxation stops, often at its first step in the second functional, once it is predicted to gain under 4 meV more in the first or 8 meV in the second, and that gain is counted. One that runs out of steps may have up to 50 meV left. The size correction (after Kumagai and Oba) uses a static permittivity of 11.5 to 16.3 by axis.", "This Mg has no valence electron left to give once the defect's charge is −1, so at +1 the further holes are on the host's atoms. Only the nearest neighbours are listed, so longer bonds may be left out.", "The remaining notes are on the crystal's structure and ground state.", "The gap in r²SCAN is typically 20 to 30% too narrow, by our tests."], "caution": "Some of these results are doubtful; see the notes after them.", "values": {"host_band_gap_eV": 6.76, "stable_charges": [1, 0, -1], "transition_levels": [{"charges": "+1/0", "above_valence_band_eV": 1.69, "below_conduction_band_eV": 5.07}, {"charges": "0/-1", "above_valence_band_eV": 1.88, "below_conduction_band_eV": 4.88}], "capture_of_a_carrier": {"charge_before": 0, "captures": "electron", "zero_phonon_line_eV": 4.88, "relaxation_energy_eV": 1.71, "mean_phonon_energy_meV": 55, "huang_rhys_factor": 30.9, "classical_barrier_to_nonradiative_capture_eV": 1.47, "emission_peak_if_radiative_eV": 3.17, "emission_width_at_300_K_eV": 0.81}}, "structure": {"cell": {"a": 4.929, "c": 26.675}, "sites": [["Ga", "6c", 0, 0, 0.0737], ["Ga", "6c", 0, 0, 0.1784], ["Ga", "6c", 0, 0, 0.3213], ["Al", "6c", 0, 0, 0.4258], ["O", "18f", 0.001, 0.2994, 0.3759], ["O", "18f", 0.0109, 0.6955, 0.1246]], "relaxed_in": "r²SCAN", "starting_structure": "an ordered model of a disordered alloy, made by putting other elements into a structure from the Materials Project or the Crystallography Open Database and relaxing it with the learned potential PET-OMat"}, "ground_state": {"method": "r²SCAN", "program": "our DFT code", "energy_above_hull_meV_per_atom": 21, "magnetic_order": "none"}, "notes_on_the_results": {"notes": ["VASP then relaxed the perfect cell and three of the defect's structures in DD-RSH-CAM, on the same lattice. The perfect cell's atoms moved by up to 0.01 Å, which gained 0.02 eV, and the defect's structures were given the same moves beforehand. The valence-band top is the perfect cell's highest level, moved by r²SCAN's step from its k-point to the true top. The gap of 6.76 eV is DD-RSH-CAM's by our DFT code on r²SCAN's structure, plus the 0.03 eV by which relaxing widened it at the cell's k-point. DD-RSH-CAM's share of exact exchange falls from 100% at short range to 27% at long range, which is the inverse of the crystal's electronic permittivity, and is half way between at 0.3 Å.", "With r²SCAN, VASP also relaxed the states that are stable or nearly so in a larger supercell, of 220 atoms whose images lie 13.0 Å apart, and corrected them likewise. That changed their energies by +0.06 eV at +1, +0.01 eV at 0 and −0.02 eV at −1. DD-RSH-CAM wasn't run in that cell, and its energies at those charges are given the same changes.", "As the Fermi level rises through the gap, the defect's charge goes from +1 to 0, then −1. (+1/0) lies 1.69 eV above the valence-band top and 5.07 eV below the conduction-band bottom. (0/−1) lies 1.88 eV above the valence-band top and 4.88 eV below the conduction-band bottom.", "Counting from the valence-band top, the study from r²SCAN's energies, in HSE06's gap of 5.3 eV, has (+1/0) unsettled at 0.23 eV; (0/−1) at 1.13 eV. That puts (0/−1) 4.14 eV below HSE06's conduction-band bottom. That study's energy at a charge of 0 isn't plain r²SCAN's, whose self-interaction tends to spread a carrier. The trapped hole's energy is taken from its orbital, as calculated in the same structure without that carrier.", "At a charge of −1, it has 6 O at 1.98 to 2.11 Å, where Al had 6 O at 1.88 to 1.99 Å. At a charge of 0, with one unpaired electron and 80% of the atoms' spin on one O, it has 6 O at 1.97 to 2.09 Å, where Al had 6 O at 1.88 to 1.99 Å. At a charge of +1, it has 6 O at 1.89 to 2.23 Å, where Al had 6 O at 1.88 to 1.99 Å, and lies 0.3 Å off the site, and one O atom has moved 0.9 Å off its site, and two O have formed a bond of 1.46 Å.", "The defect's own relaxation in DD-RSH-CAM gained 0.07 eV at +1, 0.06 eV at 0 and 0.01 eV at −1. With self-interaction taken out, the study in r²SCAN traps a hole 1.13 eV from the valence-band top, at a charge of 0. Methods can differ by half an eV or more on such a carrier, even on one structure.", "At a charge of 0 the defect can capture an electron from the conduction-band bottom, which frees 4.88 eV. The atoms then move, by 2.8 amu^½ Å in mass-weighted distance, and give 1.71 eV to phonons, so the emission peaks at 3.17 eV. Of that relaxation, 0.41 eV is the correction for the cell's size, mostly for the ions' polarisation beyond it. The motion and its forces are only those within the cell. By the forces that set off that motion, the phonons' mean energy is 55 meV, and so the Huang–Rhys factor is 31. That makes the band 0.72 eV wide at half its height in the cold, and 0.81 eV at 300 K. The two states' parabolas cross 1.5 eV up, which is the classical barrier to capture without light. Any error in DD-RSH-CAM's gap passes into these energies. Stiff modes rule the phonons' mean energy, so the Huang–Rhys factor is a lower bound. This hybrid's light wasn't checked against measurement.", "The charge 0 is stable by only 0.09 eV, which is within this method's error, so it may not be stable at all. In the study in r²SCAN, the last hole at a charge of +1 is bound hardly more deeply, if at all, than one that traps itself in the perfect crystal, which gains 0.72 eV with its self-interaction avoided. So it may belong or pass to the host, and that charge may not be stable. In our tests on nine oxides of Zn, Cd or main-group metals, DD-RSH-CAM's gap was always wider than the measured one, by 0.7 eV on average. So this gap may be too wide, and levels may lie nearer one edge or both than is given."]}, "run_times": {"this_property": ["Our DFT code, r²SCAN DFPT permittivity and Born charges with their ground state (20 atoms, 50 k-points, further k-points of its own for the field's response): 14 s on 16 vCPUs (AMD EPYC).", "Our DFT code, RPA@r²SCAN dielectric matrix at one q-point with its ground state (20 atoms, 4 k-points, 780 empty bands, 150 eV screening cutoff): 12 s on 16 vCPUs (AMD EPYC).", "Our DFT code, DD-RSH-CAM single point (20 atoms, 32 k-points): 28 s on 16 vCPUs (AMD EPYC).", "Our DFT code, DD-RSH-CAM's screened stand-in single point with band energies (20 atoms, 32 k-points, bands at 2 k-points): 45 s on 16 vCPUs (AMD EPYC).", "Our DFT code, r²SCAN single point (20 atoms, 50 k-points): 4 s on 4 vCPUs (AMD EPYC).", "Our DFT code, HSE06 single point with band energies (20 atoms, 32 k-points, bands at 2 k-points): 32 s on 16 vCPUs (AMD EPYC).", "Our DFT code, r²SCAN single point with band energies (20 atoms, 108 k-points, bands at 4 k-points): 10 s on 4 vCPUs (AMD EPYC).", "Our DFT code, r²SCAN DFPT Γ-point phonons, permittivity and Born charges with their ground state (20 atoms, 50 k-points, further k-points of its own for the field's response): 22 s on 16 vCPUs (AMD EPYC).", "pydefect, finite-size charge corrections, 28 runs: 2 to 4 s each on 4 vCPUs, summing to 64 s.", "Its runs, timed or not, include those on the perfect crystal, and the semilocal search for the defect's structures."]}}